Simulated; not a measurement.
{"formula": "Cu4TiSe4", "space_group": "I-42m", "property": "surface energy and band edges", "of": {"face": "(1 0 1)", "termination": "half a plane of Cu, with Se at 0.63 Å, Cu at 1.27 Å, Se at 1.89 Å and CuTi at 2.52 Å beneath it as cut"}, "method": {"name": "r²SCAN on a slab, with HSE06 for the band edges that are marked so", "program": "dft", "known_error": "In our tests on ten faces, ionisation energies were on average 0.4 eV off in HSE06 and 0.8 in r²SCAN, and up to 1.1 and 1.7 too low (MgO), and seven faces' affinities 0.3 and 0.4 eV off on average, and up to 0.9 and 1.2; the surface energy is untested."}, "notes": ["The band edges are the crystal's own, and leave out the face's states in the gap.", "The cut leaves half of one plane on each side, and a face that ends in a whole plane can have very different values.", "The slab is bare and stoichiometric. A learned potential (PET-OMat) chose its cut and starting positions, from which r²SCAN relaxed it, with its middle held. A reconstruction may have been missed.", "The remaining notes are on the crystal's structure and ground state.", "r²SCAN puts Cu's and Ag's filled d levels too high, so such a compound's gap is typically 0.6 to 1.1 eV too narrow, and can close."], "caution": "Some of these results are doubtful; see the notes after them.", "values": {"surface_energy_J_per_m2": 0.55, "ionisation_energy_eV": 4.87, "electron_affinity_eV": 3.45, "ionisation_energy_hse06_eV": 5.31, "electron_affinity_hse06_eV": 3.22, "gap_at_face_eV": 1.23, "empty_surface_states_below_conduction_bottom_eV": 0.19, "tensile_surface_stress_averaged_over_directions_N_per_m": -0.7, "outer_atoms_move_out_from_slab_middle_A": {"Cu": -0.24}}, "structure": {"cell": {"a": 5.627, "c": 11.209}, "sites": [["Cu", "4c", 0, 0.5, 0], ["Cu", "4e", 0, 0, 0.2472], ["Ti", "2a", 0, 0, 0], ["Se", "8i", 0.2506, 0.2506, 0.375]], "relaxed_in": "r²SCAN", "starting_structure": "a calculated one, made by putting other elements into a structure from the Materials Project or the Crystallography Open Database and relaxing it with the learned potential PET-OMat", "slab": {"atoms": 72, "thickness_A": 20.1, "surface_cell": {"a": 5.63, "b": 12.54, "gamma": 90.0}}}, "ground_state": {"method": "r²SCAN", "program": "dft", "energy_above_hull_meV_per_atom": 0, "magnetic_order": "none"}, "notes_on_the_results": {"notes": ["The cut breaks 11.3 Cu–Se (2.43 to 2.46 Å) bonds per nm², besides 2.8 Cu–Ti (2.81 Å) contacts, for the two new faces together.", "Another cut of this face gives 0.54 J/m², as the mean of its two sides.", "Another cut of this face, which the learned potential puts about as low or lower, wasn't calculated to the end or failed a check."]}, "run_times": {"this_property": ["The learned potential PET-OMat, first guess at the structure, which DFT may not use (9 atoms): 11 s on 4 vCPUs (Intel Xeon).", "The learned potential PET-OMat, screening and relaxations of candidate slabs, 3 runs (at most 128 atoms): from 44 s (1 face) to 6.4 min (13 faces) on 16 vCPUs (AMD EPYC), summing to 8.6 min.", "r²SCAN single point, 12 runs (cell with vacuum): from 17 s (36 atoms, 9 k-points) to 2.8 min (36 atoms, 80 k-points) on 16 vCPUs (Intel Xeon), summing to 15 min.", "r²SCAN single point, 11 runs: from 25 s (9 atoms, 80 k-points) to 6.1 min (9 atoms, 1,040 k-points) on 4 vCPUs (Intel Xeon), summing to 15 min.", "r²SCAN relaxation in a fixed cell, 8 runs (cell with vacuum): from 18 s (36 atoms, 9 k-points, 2 steps) to 2.4 min (72 atoms, 6 k-points, 5 steps) on 16 vCPUs (Intel Xeon), summing to 9.9 min.", "r²SCAN single point with band energies, 4 runs (cell with vacuum): from 41 s (36 atoms, 16 k-points, bands at 17 k-points) to 4.8 min (72 atoms, 6 k-points, bands at 17 k-points) on 16 vCPUs (Intel Xeon), summing to 11 min.", "r²SCAN single point with band energies (9 atoms, 75 k-points, bands at 1 k-point): 16 s on 4 vCPUs (Intel Xeon).", "HSE06 single point with band energies (9 atoms, 75 k-points, bands at 6 k-points): 43 s on 16 vCPUs (Intel Xeon).", "HSE06 single point, 4 runs (cell with vacuum): from 1.7 min (27 atoms, 9 k-points) to 4.7 min (36 atoms, 9 k-points) on 16 vCPUs (Intel Xeon), summing to 12 min.", "Together these used 16 vCPU-hours.", "These runs were for 5 cuts of its faces together."]}}